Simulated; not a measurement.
{"material": "amorphous La₅₁Ti₄₉ oxide", "family": "optical oxide films and glasses", "design": {"base": "Ti", "second": "La", "second_percent": 51, "third": null, "third_percent": 0, "fourth": null, "fourth_percent": 0}, "nominal_atomic_percent": {"La": 18.58, "O": 63.57, "Ti": 17.85}, "method": "One cell of this glass, which learned potentials quenched from the melt and DFT then relaxed. One cell's values scatter about the glass's. Springs kept the hot anions from pairing. So fast a quench leaves more disorder than a real glass has, and the composition may really crystallise or unmix. VASP then calculated the cells in r²SCAN+rVV10 at one k-point, without spin. A learned potential proposes how the ions follow a strain or a field, and directions in which it slides are pinned. That can leave one cell's modulus a fifth too high. The moduli are Voigt's averages, an upper bound. Neighbours are counted within 1.32 times the cation's usual distance to its three nearest anions, and their means are over the cations. The mean bond length averages each kind of bond's median. The formation energy is from the elements' crystals and molecules, with no correction. The electrons' responses are plain r²SCAN's. The spectrum is of independent electrons on a finer mesh, with the empty bands raised by HSE06's shift. Tauc's line is fitted where α is 30,000 to 200,000 per cm, and no gap is given where it ends well below the cells' lowest transitions. The index is at 633 nm, from ε∞ in a finite field, with that spectrum's dispersion.", "check_against_measurements": {"summary": "Against measurements on dense films and bulk glasses of oxides and oxynitrides, this method's mean error, and its root-mean-square error in a change, were: density 1% low and 5% (45 cases); Young's modulus 18% low and 21% (29 cases); index 1% high and 3% (34 cases); dielectric constant κ 3% low and 37% (76 cases); Tauc gap 13% low and 23% (31 cases, and 1 with no value). Over amorphous materials of all sorts, they were 1% high and 2% for 50 bond lengths, and 1% high and 13% for 53 coordination numbers. No formation energy or thermal conductivity was compared.", "properties": {"density": {"bar": "met", "least_change_taken_as_resolved": "12%"}, "Young's modulus": {"bar": "missed, with an error in a change of 21% (23% among films), against a bar of 11% and 64% for predicting no change", "least_change_taken_as_resolved": "26%"}, "refractive index": {"bar": "missed, with an error in a change of 4.1% among films, against a bar of 3.5% and 19% for predicting no change", "least_change_taken_as_resolved": "7%"}, "dielectric constant κ": {"bar": "missed, with an error in a change of 37% (45% among films), against a bar of 15% and 90% for predicting no change", "least_change_taken_as_resolved": "57%"}, "Tauc gap": {"bar": "missed, with an error in a change of 23%, against a bar of 9% and 39% for predicting no change", "least_change_taken_as_resolved": "26%"}, "mean bond length": {"bar": "missed, with an error in a change of 2.7% among films, against a bar of 2% and 22% for predicting no change", "least_change_taken_as_resolved": "4%"}, "mean coordination number": {"bar": "missed, with an error in a change of 13% (15% among films), against a bar of 10% and 69% for predicting no change", "least_change_taken_as_resolved": "17%"}}}, "known_limit": "In the comparison with measurements, five of nine films with much La or Zr had a calculated κ of 1.6 to 1.8 times the measured one, though two of LaLuO₃ had a third too little. So a rise in κ that comes from adding either may not be real.", "atoms_in_the_cell": {"La": 18, "O": 63, "Ti": 18}, "density_g_per_cm3": 5.228, "youngs_modulus_gpa": 101.353, "mean_coordination": 6.139, "mean_bond_length_angstrom": 2.234, "formation_energy_ev_per_atom": -3.604, "static_dielectric_constant": 26.48, "refractive_index": 2.165, "tauc_gap_ev": 4.558, "bulk_modulus_gpa": 96.394, "shear_modulus_gpa": 38.254, "electronic_dielectric_constant": 4.495, "hse06_gap_between_levels_at_gamma_ev": 4.663, "failures": [], "structure_from_the_learned_potential": {"cubic_cell_side_angstrom": 11.167, "positions_angstrom": {"La": [[7.891, 6.985, 3.799], [8.642, 3.002, 2.755], [1.95, 8.935, 10.946], [1.712, 8.551, 7.223], [7.61, 5.777, 0.179], [2.667, 1.464, 2.723], [4.633, 10.873, 8.789], [2.534, 4.632, 7.556], [7.274, 5.468, 7.562], [10.242, 3.493, 9.383], [10.655, 0.771, 0.891], [10.092, 10.812, 4.461], [6.627, 10.315, 2.081], [8.056, 8.988, 9.541], [7.477, 1.51, 10.655], [5.084, 2.68, 5.549], [2.592, 4.881, 0.32], [4.508, 7.101, 5.318]], "O": [[6.054, 7.959, 2.245], [0.284, 1.423, 9.771], [3.155, 10.457, 6.901], [1.601, 2.18, 0.712], [9.437, 9.92, 7.742], [0.412, 8.239, 9.151], [0.847, 10.812, 7.922], [3.109, 1.087, 5.188], [2.858, 0.1, 10.491], [3.685, 6.415, 3.158], [3.759, 4.724, 5.295], [5.698, 1.746, 9.176], [9.358, 4.409, 7.187], [8.039, 0.401, 5.821], [9.663, 5.748, 9.967], [8.309, 0.759, 1.92], [0.587, 3.696, 6.412], [3.975, 5.309, 9.547], [9.731, 6.44, 2.304], [9.353, 10.999, 10.167], [6.858, 4.181, 9.663], [0.994, 6.725, 11.159], [5.448, 0.33, 6.218], [0.464, 6.212, 7.495], [1.276, 5.155, 2.361], [9.292, 1.626, 8.122], [8.951, 9.186, 2.819], [4.856, 3.89, 7.623], [6.479, 9.662, 7.86], [11.078, 9.116, 5.76], [2.53, 1.883, 8.051], [5.664, 9.279, 5.036], [1.249, 10.657, 3.079], [9.771, 6.724, 5.347], [9.381, 2.332, 4.946], [8.687, 7.375, 7.834], [6.561, 6.2, 5.5], [7.351, 5.016, 2.383], [9.34, 2.849, 0.304], [2.964, 9.027, 4.804], [3.536, 2.964, 10.284], [6.316, 2.998, 3.66], [10.452, 4.489, 4.249], [4.594, 0.018, 3.345], [3.774, 3.714, 2.526], [7.104, 3.101, 6.595], [3.639, 6.837, 7.457], [0.434, 1.094, 5.684], [3.751, 7.3, 11.146], [6.452, 10.532, 10.972], [11.013, 9.551, 0.8], [8.262, 8.99, 5.433], [1.092, 4.669, 9.546], [5.173, 5.54, 1.101], [8.601, 7.965, 0.405], [3.491, 8.785, 9.112], [1.844, 3.165, 4.112], [0.481, 7.93, 2.95], [3.163, 8.805, 1.949], [1.412, 5.974, 4.804], [6.209, 7.105, 9.441], [10.946, 1.797, 3.077], [6.218, 2.856, 0.955]], "Ti": [[10.674, 5.229, 6.222], [4.396, 7.096, 9.315], [9.539, 8.293, 6.506], [10.314, 0.107, 8.612], [1.937, 9.018, 3.254], [0.111, 6.039, 3.362], [4.507, 7.211, 1.703], [0.163, 2.738, 4.72], [8.502, 2.082, 6.48], [6.842, 10.16, 6.195], [1.936, 0.734, 6.802], [9.973, 8.294, 1.617], [5.652, 3.959, 2.195], [2.667, 4.838, 3.82], [5.138, 3.499, 9.339], [4.164, 10.632, 5.059], [0.138, 6.457, 9.594], [2.16, 1.694, 10.165]]}}, "structure_relaxed_by_dft": {"cubic_cell_side_angstrom": 11.155, "positions_angstrom": {"La": [[7.874, 6.991, 3.814], [8.606, 2.987, 2.762], [1.961, 8.924, 10.947], [1.716, 8.563, 7.217], [7.629, 5.76, 0.214], [2.683, 1.449, 2.708], [4.629, 10.866, 8.819], [2.544, 4.62, 7.572], [7.282, 5.46, 7.551], [10.215, 3.5, 9.407], [10.657, 0.756, 0.915], [10.057, 10.803, 4.462], [6.6, 10.279, 2.037], [8.059, 8.962, 9.524], [7.478, 1.498, 10.639], [5.069, 2.684, 5.55], [2.595, 4.834, 0.332], [4.474, 7.08, 5.301]], "O": [[6.048, 7.923, 2.302], [0.275, 1.418, 9.784], [3.172, 10.459, 6.892], [1.611, 2.223, 0.71], [9.46, 9.914, 7.724], [0.425, 8.236, 9.16], [0.858, 10.812, 7.92], [3.118, 1.089, 5.168], [2.857, 0.106, 10.537], [3.681, 6.37, 3.149], [3.701, 4.694, 5.307], [5.715, 1.756, 9.141], [9.379, 4.391, 7.197], [8.056, 0.408, 5.829], [9.676, 5.763, 9.991], [8.281, 0.745, 1.903], [0.618, 3.706, 6.368], [3.992, 5.31, 9.549], [9.691, 6.437, 2.281], [9.337, 10.973, 10.165], [6.9, 4.184, 9.644], [1.057, 6.706, 11.141], [5.46, 0.352, 6.178], [0.486, 6.217, 7.483], [1.264, 5.146, 2.338], [9.264, 1.62, 8.146], [8.943, 9.193, 2.825], [4.883, 3.896, 7.624], [6.502, 9.723, 7.889], [11.07, 9.103, 5.725], [2.515, 1.895, 8.04], [5.624, 9.249, 5.099], [1.247, 10.65, 2.979], [9.755, 6.712, 5.339], [9.375, 2.344, 4.954], [8.696, 7.366, 7.83], [6.534, 6.192, 5.501], [7.325, 4.992, 2.398], [9.299, 2.881, 0.33], [2.929, 9.022, 4.805], [3.548, 2.953, 10.251], [6.272, 2.953, 3.633], [10.433, 4.481, 4.23], [4.578, 11.127, 3.318], [3.749, 3.709, 2.499], [7.11, 3.121, 6.561], [3.637, 6.834, 7.447], [0.438, 1.095, 5.669], [3.801, 7.324, 11.131], [6.416, 10.521, 10.915], [10.979, 9.526, 0.776], [8.256, 8.998, 5.431], [1.079, 4.645, 9.54], [5.157, 5.524, 1.099], [8.529, 7.972, 0.432], [3.483, 8.79, 9.102], [1.832, 3.14, 4.065], [0.462, 7.919, 2.922], [3.152, 8.755, 1.966], [1.398, 5.985, 4.771], [6.216, 7.098, 9.392], [10.91, 1.775, 3.07], [6.17, 2.852, 0.906]], "Ti": [[10.678, 5.23, 6.217], [4.402, 7.095, 9.302], [9.534, 8.294, 6.498], [10.304, 0.113, 8.625], [1.913, 9.011, 3.249], [0.104, 6.033, 3.342], [4.504, 7.194, 1.709], [0.155, 2.738, 4.697], [8.503, 2.094, 6.487], [6.827, 10.17, 6.201], [1.938, 0.736, 6.789], [9.937, 8.289, 1.618], [5.631, 3.937, 2.177], [2.644, 4.815, 3.805], [5.166, 3.498, 9.34], [4.164, 10.607, 5.05], [0.168, 6.45, 9.591], [2.158, 1.697, 10.169]]}}, "run_times": ["melt and quench on the learned potential PET-MAD-S 1.6, 6 runs (96 to 99 atoms): 5,358 to 8,817 s each on 4 vCPUs (AMD EPYC, Intel Xeon).", "r²SCAN+rVV10 relaxation in VASP, 6 runs (96 to 99 atoms): 507 to 3,261 s each on 16 vCPUs (AMD EPYC, Intel Xeon).", "r²SCAN response to a field in VASP, 4 runs (96 to 99 atoms): 2,466 to 3,696 s each on 16 vCPUs (AMD EPYC).", "r²SCAN+rVV10 force constants in VASP, 4 runs (96 to 99 atoms): 805 to 1,893 s each on 16 vCPUs (AMD EPYC, Intel Xeon).", "r²SCAN+rVV10 elastic constants in VASP, 6 runs (96 to 99 atoms): 1,352 to 4,279 s each on 16 vCPUs (AMD EPYC, Intel Xeon).", "HSE06 levels in VASP, 4 runs (96 to 99 atoms): 352 to 759 s each on 16 vCPUs (AMD EPYC, Intel Xeon).", "r²SCAN optical spectrum in VASP, 4 runs (96 to 99 atoms): 988 to 1,725 s each on 16 vCPUs (AMD EPYC, Intel Xeon)."]}